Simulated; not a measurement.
{"formula": "Gd2Ti2O7", "space_group": "Cmc2_1", "property": "refractive index and optical absorption", "method": {"name": "r²SCAN by independent particles, moved to HSE06's gap, without excitons, local fields, phonons or spin–orbit coupling", "program": "dft", "known_error": "We have no test on magnets, and in our tests on 54 other crystals with direct gaps over 1.2 eV, it missed the refractive index measured below the gap by 3% on average."}, "notes": ["In a magnet one shift for all transitions is crude, and those within an ion's own shell, which colour many such crystals, are missing. r²SCAN misplaces the f levels of Gd, so the transitions from or to them are unreliable.", "The onsets share the error of HSE06's gap. In our tests on 35 oxides of early transition metals to which it gave over 4 eV, HSE06's gap was always wider than the measured one, mostly an edge of absorption, by 1.0 eV on average.", "The remaining notes are on the crystal's structure and ground state.", "In a wide-gap oxide of Ti, V, Nb, Ta, Mo or W, the gap in r²SCAN is typically 0 to 15% below the measured edge of absorption, by our tests.", "r²SCAN can choose the wrong magnetic order, or give one to a crystal that really has none."], "caution": "The crystal's structure or ground state is in some doubt; see the notes after the results.", "values": {"refractive_index_at_long_wavelengths": 2.15, "electronic_permittivity": 4.63, "refractive_index_at_589_nm": 2.2, "refractive_index_at_589_nm_by_polarisation": {"along a": 2.2, "along b": 2.21, "along c": 2.2}, "birefringence_at_long_wavelengths": 0.015, "birefringence_at_589_nm": 0.015, "abbe_number": 32, "onset_of_direct_absorption_at_1_per_μm_eV": 5.05, "onset_above_band_gap_eV": 0.27, "onset_of_direct_absorption_at_10_per_μm_eV": 5.36, "direct_absorption_at_589_nm_per_μm": 0, "efficiency_of_an_ideal_solar_cell_0.5_μm_thick_by_direct_absorption_percent": 0.0}, "measured": ["Measured on Gd2Ti2O7 (Fd-3m): refractive index 2.34 (film, approximate)."], "structure": {"cell": {"a": 3.755, "b": 25.129, "c": 5.617}, "sites": [["Gd", "4a", 0, 0.0476, 0], ["Gd", "4a", 0, 0.2049, 0.4392], ["Ti", "4a", 0, 0.3374, 0.495], ["Ti", "4a", 0, 0.4346, 0.0245], ["O", "4a", 0, 0.0474, 0.5781], ["O", "4a", 0, 0.149, 0.0568], ["O", "4a", 0, 0.2776, 0.7018], ["O", "4a", 0, 0.2983, 0.2292], ["O", "4a", 0, 0.3731, 0.8814], ["O", "4a", 0, 0.4107, 0.3606], ["O", "4a", 0, 0.4814, 0.7585]], "relaxed_in": "r²SCAN", "starting_structure": "a guess, made by putting other elements into another crystal's structure, and relaxing or resizing it with learned potentials"}, "ground_state": {"method": "r²SCAN", "program": "dft", "energy_above_hull_meV_per_atom": 30, "magnetic_order": "ferrimagnetic", "kind_of_order_is_decided_in_this_method": false}, "notes_on_the_results": {"notes": ["Every transition is moved up by 1.29 eV, which makes the least direct gap 5.03 eV, as in HSE06. The band gap in HSE06 is 4.79 eV, and without a phonon or the flip of a spin nothing is absorbed between the two.", "The transition across r²SCAN's least direct gap, at Γ, is weak: its Kane energy 2|p|²/m is 0.10 eV, as a mean over polarisations (0.29 along a, 0.00 along b and 0.00 along c). That is summed over the 2 transitions within about 0.03 eV of the lowest. The first transition at that point whose mean Kane energy is 1 eV or more lies 0.35 eV higher.", "Some polarisation reaches 1 per μm at 5.03 eV, and at 5.29 eV all of them do, a spread of 0.26 eV. By axis, it is first reached at 5.03 eV along a, 5.29 eV along b and 5.28 eV along c.", "Up to 12 eV, the mean ε₂, smoothed, has peaks of 6.0 at 6.3 eV and 6.2 at 9.1 eV.", "The remaining notes are on the crystal's structure and ground state.", "The crystal lies 30 meV per atom above another structure of this formula, one from the Materials Project in space group Fd-3m.", "The magnetic order is undecided, since the lowest states are too close to rank with confidence.", "The gap depends on the order: in r²SCAN and on the same k-points, another state, with opposed spins and no net moment, has a gap that is 0.11 eV wider."]}, "run_times": {"this_property": ["HSE06 single point with band energies (22 atoms, 36 k-points, bands at 6 k-points, spin-polarised): 2.3 min on 16 vCPUs (AMD EPYC).", "r²SCAN single point with independent-particle optics, 2 runs (22 atoms, 160 k-points, spin-polarised): 2.5 min (1 k-point for the optics, 105 empty bands) and 20 min (129 empty bands) on 16 vCPUs (AMD EPYC).", "Together these used 6.5 vCPU-hours."]}}